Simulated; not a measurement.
{"title": "Si₂H₆(g) → Si₂H₅* + H*, at the two atoms of one dimer (bare Si and bare Si) on Si(001)-2×1, strained by −3.0% in its plane", "sort": "dissociative adsorption", "process": "epitaxy on Si from the vapour, or its doping, pretreatment or contamination", "equation": "Si₂H₆(g) → Si₂H₅* + H*", "surface": "Si(001)-2×1, strained by −3.0% in its plane: rows of dimers, eight to a cell. It is clean. The site is the two atoms of one dimer (Si and Si), which are bare. In the equation, * marks a group on the surface.", "molecules": ["disilane"], "series": [{"series": "dissociative adsorption, as the strain changes (reaction: Si₂H₆(g) → Si₂H₅* + H*; crystal: Si; face: (001)-2×1; cover of the other sites: none; at the two atoms of one dimer (bare Si and bare Si))", "what_changes": "the strain", "here": "strained by −3.0% in its plane"}, {"series": "dissociative adsorption, as the reaction changes (crystal: Si; face: (001)-2×1; cover of the other sites: none; strain: strained by −3.0% in its plane; at the two atoms of one dimer (bare Si and bare Si))", "what_changes": "the reaction", "here": "Si₂H₆(g) → Si₂H₅* + H*"}, {"series": "dissociative adsorption, as the crystal changes (reaction: Si₂H₆(g) → Si₂H₅* + H*; face: (001)-2×1; cover of the other sites: none; site: the two atoms of one dimer; strain: strained by −3.0% in its plane)", "what_changes": "the crystal", "here": "Si, at the two atoms of one dimer (bare Si and bare Si)"}], "method": {"slab": "The slab has 7 atomic layers, and was built, before its strain, at the bulk's r²SCAN+rVV10 lattice constants. Its lowest two layers are held, as is the underside's ending of H. The top's reconstruction and cover were chosen, and weren't tested against others. For this record DFT relaxed all but the 64 held atoms of the slab's 144 (Si₁₁₂H₃₂), in a periodic cell of 14.91 by 14.91 Å at 90° (2.22 nm²) that is 27.5 Å high.", "dft": "Plane-wave PAW DFT in our DFT code, with a cutoff of 510 eV (around which the plane waves fade out), the single k-point (0.25, 0.25), Gaussian smearing of 0.02 eV and a dipole correction. Each gas is one molecule in a box, at the same cutoff. Structures were converged on r²SCAN+rVV10's own forces, to 0.03 eV/Å unless a doubt says otherwise, by our optimiser, in which a learned potential only chooses the next point. Each energy is then a single point with a search for lower electronic states, magnetic ones included. The values in HSE06-D3(BJ), rev-vdW-DF2 and RPBE are such single points on r²SCAN+rVV10's structures, and not those methods' own minima or saddles. RPBE has no dispersion term, so can put a state that dispersion binds, as it does a large adsorbed molecule, far too high.", "search": "Paths were searched with the potential PET-MAD (PET-MAD-S 1.6, learned from r²SCAN without spin), with D3(BJ) added. From 2 choices of reacting atoms it relaxed 222 poses with the bonds half made, tried to climb from 36 of them to saddles, and drove the bonds from 20 other starts, and found 19 paths, repeats included. Some of those tries were on this slab with its other bare atoms of group IV capped by H, since the potential can let them catch the fragments. A saddle from there was only a first guess on the bare slab. 3 of the lowest paths were then tried in DFT. The record gives one that runs downhill from the gas if there is one, and otherwise the lowest, preferring those without side reactions. Each saddle has a negative curvature in DFT, and was followed down on both sides. A lower path, or another reaction altogether, may exist. Any barrier between the gas and the path's start wasn't searched for in DFT.", "zero_point_terms": "They are harmonic, from the vibrations of 14 atoms at and around the reacting bonds, with all the others held. Each is for r²SCAN+rVV10's own states, and needn't suit a method whose value is between others.", "warnings": "The optimiser's points go through the program's interface for dynamics, which can warn of a trajectory's energy whenever the search jumps to an unrelated structure. A real change of electronic state at a given structure shows against its single point, and is then listed as a doubt."}, "known_errors": ["This sort of step missed our check against measurements. Against 3 measured activation energies of hydrides' and HCl's sticking on Si(001) and Ge(001), with zero-point terms added and the lowest of our mechanisms for each, r²SCAN+rVV10 was off by 0.33 eV on average (98% of their mean size), and too low in each. On the same structures the error was 0.26 eV (77%) in HSE06-D3(BJ), 0.21 eV (62%) in rev-vdW-DF2, 0.19 eV (57%) in RPBE. An apparent activation energy of sticking is only a rough measure of the saddle's energy from the gas.", "In 94 random steps of this kind, a second search with two to four times the tries found a path more than 0.1 eV lower, or one with no barrier, in 6, where barriers averaged 1.0 eV. Six slower ones hadn't ended, and neither search can find a mechanism that wasn't among its routes.", "On our structures, mostly of non-metals, VASP's single points repeated 133 of r²SCAN+rVV10's barriers to 0.008 eV on average (1% of their mean size), and 159 reaction energies to 0.012 eV (1%). A finer k-mesh moved such values by under 0.01 eV on average (under 1%), and by 0.17 eV at most.", "Energies are electronic ones, extrapolated to no smearing, with no zero-point, thermal or entropy terms and no spin–orbit coupling. They hold for this slab and coverage, and the slab's size wasn't varied for this case."], "reacting_bonds": {"site_and_mechanism": "Si₂H₅ goes to a surface Si atom and H to the other", "bonds_to_form": ["Si146–Si11", "H147–Si12"], "bonds_to_break": ["Si146–H147"]}, "outcome": "One saddle was found on the path.", "values": [{"quantity": "barrier", "definition": "The energy of the saddle less that of the adsorbed complex. The path itself starts 0.05 eV above the latter, and no barrier between those two was calculated.", "eV": {"r²SCAN+rVV10": 0.18, "HSE06-D3(BJ)": 0.22, "rev-vdW-DF2": 0.28, "RPBE": 0.25}, "agreement": "The slab's 3 methods with dispersion span 0.10 eV, or 56% of r²SCAN+rVV10's value.", "zero_point_term_to_add_eV": {"r²SCAN+rVV10": -0.01}}, {"quantity": "saddle's energy from the gas", "definition": "The energy of the saddle less that of the reactants apart. It's negative where the saddle lies below the gas's level.", "eV": {"r²SCAN+rVV10": -0.45, "HSE06-D3(BJ)": -0.62, "rev-vdW-DF2": -0.32, "RPBE": 0.37}, "agreement": "The slab's 3 methods with dispersion agree on the sign, and span 0.30 eV, or 67% of r²SCAN+rVV10's value. RPBE, without dispersion, has the opposite sign to r²SCAN+rVV10.", "zero_point_term_to_add_eV": {"r²SCAN+rVV10": 0.01}}, {"quantity": "reverse barrier", "definition": "The energy of the saddle less that of the path's end.", "eV": {"r²SCAN+rVV10": 2.09, "HSE06-D3(BJ)": 2.08, "rev-vdW-DF2": 1.97, "RPBE": 1.96}, "agreement": "The slab's 3 methods with dispersion span 0.12 eV, or 6% of r²SCAN+rVV10's value.", "zero_point_term_to_add_eV": {"r²SCAN+rVV10": -0.03}}, {"quantity": "largest rise", "definition": "Each method's own largest rise from one state to a later one, between the reactants and the products, among the states that it calculated. In r²SCAN+rVV10 it's from the adsorbed complex to the saddle.", "eV": {"r²SCAN+rVV10": 0.18, "HSE06-D3(BJ)": 0.22, "rev-vdW-DF2": 0.28, "RPBE": 0.37}, "agreement": "The slab's 3 methods with dispersion span 0.10 eV, or 56% of r²SCAN+rVV10's value.", "zero_point_term_to_add_eV": {"r²SCAN+rVV10": -0.01}}, {"quantity": "adsorption energy", "definition": "The energy of the adsorbed complex less that of the reactants apart. It's negative where the gas binds, before it reacts. Only places near the reacting sites were searched.", "eV": {"r²SCAN+rVV10": -0.62, "HSE06-D3(BJ)": -0.84, "rev-vdW-DF2": -0.6, "RPBE": 0.12}, "agreement": "The slab's 3 methods with dispersion agree on the sign, and span 0.24 eV, or 39% of r²SCAN+rVV10's value. RPBE, without dispersion, has the opposite sign to r²SCAN+rVV10.", "zero_point_term_to_add_eV": {"r²SCAN+rVV10": 0.02}}, {"quantity": "reaction energy", "definition": "The energy of the path's end less that of the reactants apart. It's negative where the step releases energy. The product is the minimum in which this path ends, and may not be the lowest.", "eV": {"r²SCAN+rVV10": -2.53, "HSE06-D3(BJ)": -2.71, "rev-vdW-DF2": -2.3, "RPBE": -1.59}, "agreement": "The slab's 3 methods with dispersion agree on the sign, and span 0.41 eV, or 16% of r²SCAN+rVV10's value. RPBE, without dispersion, has the same sign as r²SCAN+rVV10.", "zero_point_term_to_add_eV": {"r²SCAN+rVV10": 0.04}}], "rate_constants": {"about": "log₁₀ of rates in s⁻¹ over one saddle at one site, by harmonic transition-state theory. Each takes its method's energies, and r²SCAN+rVV10's quantum vibrations of the atoms that the zero-point terms cover, with those under 50 cm⁻¹ raised to that. The spread is that of the methods with dispersion. It isn't the whole error, since tunnelling, other paths, anharmonic motion and the other atoms' entropy are left out. None is given where a barrier is too low for the theory, or from a molecule that the method binds by under 3kT. They haven't been checked against measurements, and aren't rates of growth or etching.", "tables": [{"of": "From the gas over the saddle. It's for a free site and an ideal gas at 1 Torr, and holds while adsorbed molecules mostly desorb again. None is given where they would mostly fill the site.", "rates": [{"celsius": 400, "log10_per_second": {"r²SCAN+rVV10": 3.9, "HSE06-D3(BJ)": null, "rev-vdW-DF2": 3.0, "RPBE": -2.2}}, {"celsius": 600, "log10_per_second": {"r²SCAN+rVV10": 3.2, "HSE06-D3(BJ)": 4.3, "rev-vdW-DF2": 2.5, "RPBE": -1.5}, "spread_in_decades": 1.8}, {"celsius": 800, "log10_per_second": {"r²SCAN+rVV10": 2.9, "HSE06-D3(BJ)": 3.7, "rev-vdW-DF2": 2.3, "RPBE": -0.9}, "spread_in_decades": 1.4}, {"celsius": 1000, "log10_per_second": {"r²SCAN+rVV10": 2.7, "HSE06-D3(BJ)": 3.4, "rev-vdW-DF2": 2.2, "RPBE": -0.5}, "spread_in_decades": 1.2}]}, {"of": "From the adsorbed complex over the saddle. The molecule can desorb instead, so this doesn't rank gases by how readily they react.", "rates": [{"celsius": 400, "log10_per_second": {"r²SCAN+rVV10": 10.2, "HSE06-D3(BJ)": 9.9, "rev-vdW-DF2": 9.5, "RPBE": null}, "spread_in_decades": 0.7}, {"celsius": 600, "log10_per_second": {"r²SCAN+rVV10": 10.5, "HSE06-D3(BJ)": 10.3, "rev-vdW-DF2": 9.9, "RPBE": null}, "spread_in_decades": 0.6}, {"celsius": 800, "log10_per_second": {"r²SCAN+rVV10": 10.6, "HSE06-D3(BJ)": 10.5, "rev-vdW-DF2": 10.2, "RPBE": null}, "spread_in_decades": 0.4}, {"celsius": 1000, "log10_per_second": {"r²SCAN+rVV10": 10.8, "HSE06-D3(BJ)": 10.6, "rev-vdW-DF2": 10.4, "RPBE": null}, "spread_in_decades": 0.4}]}, {"of": "Backwards from the path's end over the saddle.", "rates": [{"celsius": 400, "log10_per_second": {"r²SCAN+rVV10": -2.7, "HSE06-D3(BJ)": -2.6, "rev-vdW-DF2": -1.8, "RPBE": -1.7}, "spread_in_decades": 0.9}, {"celsius": 600, "log10_per_second": {"r²SCAN+rVV10": 0.9, "HSE06-D3(BJ)": 0.9, "rev-vdW-DF2": 1.5, "RPBE": 1.6}, "spread_in_decades": 0.6}, {"celsius": 800, "log10_per_second": {"r²SCAN+rVV10": 3.1, "HSE06-D3(BJ)": 3.1, "rev-vdW-DF2": 3.6, "RPBE": 3.7}, "spread_in_decades": 0.5}, {"celsius": 1000, "log10_per_second": {"r²SCAN+rVV10": 4.6, "HSE06-D3(BJ)": 4.6, "rev-vdW-DF2": 5.1, "RPBE": 5.1}, "spread_in_decades": 0.5}]}]}, "notes": ["Where two minima follow each other on the path, the saddle between them wasn't located. They can differ in conformation or in bonding.", "HSE06-D3(BJ)'s values are less sure, since the program warned of the surface before the step, the saddle, the path's end and the adsorbed complex (dispersion reference change)."], "states": {"about": "All of these are r²SCAN+rVV10's, unless a key names another method. An atom's number is its place in the cell, and a bonded neighbour is any atom within about 1.3 times the sum of the covalent radii, which at a saddle can be a mere contact. Energies count from the surface before the step, with any arriving gas far away. An imaginary wavenumber is from DFT's curvature along a direction that the optimiser's model gave, so its size is a lower limit. Stiff vibrations are the harmonic ones above 1300 cm⁻¹, of the atoms around the reacting bonds alone. Bader's charges are left out where their basins were doubtful, and on a slab with covalent bonds between like atoms, where their signs can mislead. Löwdin's are on another scale, and are too positive by the electrons that their orbitals miss, as their mean shows. A slab's gap and edges are those of the whole thin slab at its k-points, surface states and underside included, so they aren't the material's own. Those points omit Γ, so they can overstate even the slab's gap, and serve only to compare states. Where a molecule has no bound empty level, its LUMO is a state of its box. The dipole is the whole cell's, and is positive where its positive end is on top.", "in_order": [{"state": "the surface before the step", "is": "a minimum", "bonded_neighbours_Å": {"Si11": "Si12 2.34, Si23 2.37, Si27 2.37", "Si12": "Si24 2.30, Si28 2.30, Si11 2.34"}, "loewdin_charges_e": {"Si11": -0.12, "Si12": 0.26, "mean of all atoms": 0.04}, "gap_eV": {"r²SCAN+rVV10": 0.88, "HSE06-D3(BJ)": 1.29}, "band_edges_from_the_vacuum_eV": {"r²SCAN+rVV10": {"highest_filled": -5.46, "lowest_empty": -4.58}, "HSE06-D3(BJ)": {"highest_filled": -5.64, "lowest_empty": -4.36}}, "dipole_e_Å": -0.28}, {"state": "the arriving gas", "is": "a molecule of Si₂H₆", "lengths_Å": {"Si146–H147": 1.48}, "stiff_vibrations_per_cm": [2209, 2214, 2215, 2216, 2224, 2225], "bonded_neighbours_Å": {"Si146": "H149 1.48, H148 1.48, H147 1.48, Si145 2.34", "H147": "Si146 1.48"}, "loewdin_charges_e": {"Si146": 0.4, "H147": -0.07, "mean of all atoms": 0.05}, "homo_lumo_gap_eV": {"r²SCAN+rVV10": 7.19, "HSE06-D3(BJ)": 7.45}}, {"state": "the adsorbed complex", "is": "a minimum off the path, the lowest that was found with the gas whole, which may lie at another site", "energy_eV": -0.62, "lengths_Å": {"Si146–H147": 1.55, "H147–Si12": 1.79, "Si146–Si12": 3.22}, "stiff_vibrations_per_cm": [1891, 2206, 2217, 2223, 2225, 2251], "bonded_neighbours_Å": {"Si12": "H147 1.79, Si24 2.32, Si28 2.32, Si11 2.39", "Si146": "H149 1.48, H148 1.48, H147 1.55, Si145 2.34", "H147": "Si146 1.55, Si12 1.79"}, "loewdin_charges_e": {"Si12": 0.26, "Si146": 0.5, "H147": -0.1, "mean of all atoms": 0.04}, "gap_eV": {"r²SCAN+rVV10": 0.89, "HSE06-D3(BJ)": 1.3}, "dipole_e_Å": 0.08}, {"state": "the path's start", "is": "a minimum", "energy_eV": -0.57, "lengths_Å": {"Si146–Si11": 3.92, "H147–Si12": 2.81, "Si146–H147": 1.48}, "other_bonds_since_the_reactants": "Si15–H152 formed"}, {"state": "intermediate 1", "is": "a minimum", "energy_eV": -0.55, "lengths_Å": {"Si146–Si11": 3.41, "H147–Si12": 1.81, "Si146–H147": 1.56}}, {"state": "the saddle", "is": "a saddle", "energy_eV": -0.45, "lengths_Å": {"Si146–Si11": 2.87, "H147–Si12": 1.61, "Si146–H147": 1.71}, "angles_deg": {"H147–Si146–Si11": 81, "Si146–H147–Si12": 115}, "imaginary_wavenumber_per_cm": 142, "stiff_vibrations_per_cm": [1688, 1747, 2137, 2196, 2220, 2229], "bonded_neighbours_Å": {"Si11": "Si27 2.33, Si23 2.36, Si12 2.39, Si146 2.87", "Si12": "H147 1.61, Si28 2.32, Si24 2.34, Si11 2.39, Si146 2.80", "Si146": "H149 1.48, H148 1.50, H147 1.71, Si145 2.34, Si12 2.80, Si11 2.87", "H147": "Si12 1.61, Si146 1.71"}, "loewdin_charges_e": {"Si11": -0.2, "Si12": 0.23, "Si146": 0.47, "H147": -0.04, "mean of all atoms": 0.04}, "gap_eV": {"r²SCAN+rVV10": 0.94, "HSE06-D3(BJ)": 1.34}, "dipole_e_Å": 0.08, "other_bonds_since_the_reactants": "Si15–H152 formed"}, {"state": "the path's end", "is": "a minimum", "energy_eV": -2.53, "lengths_Å": {"Si146–Si11": 2.34, "H147–Si12": 1.49, "Si146–H147": 4.15}, "stiff_vibrations_per_cm": [1789, 2156, 2172, 2195, 2215, 2246], "bonded_neighbours_Å": {"Si11": "Si27 2.33, Si146 2.34, Si23 2.34, Si12 2.40", "Si12": "H147 1.49, Si28 2.33, Si24 2.34, Si11 2.40", "Si146": "H148 1.49, H149 1.49, Si11 2.34, Si145 2.35", "H147": "Si12 1.49"}, "loewdin_charges_e": {"Si11": 0.03, "Si12": 0.16, "Si146": 0.27, "H147": -0.04, "mean of all atoms": 0.04}, "gap_eV": {"r²SCAN+rVV10": 0.91, "HSE06-D3(BJ)": 1.32}, "dipole_e_Å": 0.09, "other_bonds_since_the_reactants": "Si15–H152 formed"}]}, "structures": {"about": "Positions in Å of the reacting groups and the atoms that hold them, with the vacuum along +z. The slab is periodic in its plane, so two bonded atoms may be printed a cell apart. The minima and saddles are r²SCAN+rVV10's.", "the path's start": "Si11 7.95 7.47 15.49; Si12 10.18 7.49 14.74; Si15 8.35 11.16 14.88; Si23 7.53 5.71 13.97; Si24 11.09 5.50 13.98; Si27 7.57 9.20 13.93; Si28 11.10 9.45 13.98; Si145 8.13 11.00 17.85; Si146 9.76 9.40 18.38; H147 10.44 8.79 17.21; H148 10.75 10.11 19.23; H149 9.11 8.33 19.17; H150 6.86 10.83 18.61; H151 8.58 12.40 17.92; H152 7.53 10.86 16.40", "the saddle": "Si11 8.02 7.54 15.36; Si12 10.37 7.50 14.91; Si15 8.41 11.15 14.86; Si23 7.53 5.69 13.99; Si24 11.08 5.47 14.00; Si27 7.58 9.25 13.83; Si28 11.08 9.45 13.88; Si145 8.17 9.91 17.77; Si146 9.75 8.20 17.55; H147 10.92 7.66 16.42; H148 10.98 8.63 18.29; H149 9.27 6.93 18.15; H150 6.95 9.35 18.39; H151 8.67 11.10 18.51; H152 7.65 10.55 16.45", "the path's end": "Si11 8.18 7.49 15.18; Si12 10.58 7.48 15.18; Si15 8.41 11.18 14.89; Si23 7.54 5.62 13.93; Si24 11.07 5.53 13.99; Si27 7.58 9.30 13.83; Si28 11.09 9.41 13.97; Si145 7.37 10.21 17.72; Si146 7.01 7.97 17.14; H147 11.09 7.49 16.58; H148 7.38 7.15 18.33; H149 5.55 7.82 16.89; H150 6.25 10.85 18.45; H151 8.67 10.47 18.40; H152 7.44 11.09 16.43"}, "run_times": ["relaxations with the learned potential PET-MAD and D3(BJ) (144 atoms): 42 s on 8 vCPUs (AMD EPYC).", "r²SCAN+rVV10 relaxation in our DFT code, with the learned potential PET-MAD choosing the steps, 5 runs (144 to 152 atoms): 58 to 209 s each on 16 vCPUs (AMD EPYC, Intel Xeon).", "r²SCAN+rVV10 single point in our DFT code, with a search for lower electronic states, 9 runs (144 to 152 atoms): 122 to 328 s each on 16 vCPUs (AMD EPYC, Intel Xeon).", "search for the step's paths with the learned potential PET-MAD and D3(BJ), 2 runs (152 to 166 atoms): 2,004 to 4,012 s each on 16 vCPUs (AMD EPYC).", "r²SCAN+rVV10 relaxation of a molecule in our DFT code, with the learned potential PET-MAD choosing the steps (8 atoms): 16 s on 8 vCPUs (AMD EPYC).", "r²SCAN+rVV10 single point of a molecule in our DFT code, with a search for lower electronic states (8 atoms): 25 s on 8 vCPUs (AMD EPYC).", "r²SCAN+rVV10 search for saddles and their ends in our DFT code, with the learned potential PET-MAD choosing the steps (152 atoms): 1,380 s on 16 vCPUs (AMD EPYC).", "rev-vdW-DF2 single point of a molecule in our DFT code, with a search for lower electronic states (8 atoms): 11 s on 8 vCPUs (AMD EPYC).", "RPBE single point of a molecule in our DFT code, with a search for lower electronic states (8 atoms): 6 s on 8 vCPUs (AMD EPYC).", "HSE06-D3(BJ) single point of a molecule in our DFT code, with a search for lower electronic states (8 atoms): 13 s on 8 vCPUs (AMD EPYC).", "rev-vdW-DF2 single point in our DFT code, with a search for lower electronic states (144 atoms): 62 s on 16 vCPUs (AMD EPYC).", "RPBE single point in our DFT code, with a search for lower electronic states (144 atoms): 51 s on 16 vCPUs (AMD EPYC).", "HSE06-D3(BJ) single point in our DFT code, with a search for lower electronic states (144 atoms): 19 s on one H200.", "rev-vdW-DF2 single points on 3 structures in our DFT code, with a search for lower electronic states (152 atoms): 236 s on 16 vCPUs (AMD EPYC).", "RPBE single points on 3 structures in our DFT code, with a search for lower electronic states (152 atoms): 241 s on 16 vCPUs (AMD EPYC).", "HSE06-D3(BJ) single points on 3 structures in our DFT code, with a search for lower electronic states (152 atoms): 63 s on one H200.", "r²SCAN+rVV10 force constants by finite differences in our DFT code, 4 runs (144 to 152 atoms): 395 to 1,418 s each on 16 vCPUs (AMD EPYC).", "r²SCAN+rVV10 force constants by finite differences in our DFT code (8 atoms): 80 s on 8 vCPUs (AMD EPYC)."]}